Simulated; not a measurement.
{"formula": "Mg2UMoO6", "space_group": "R3", "property": "band gap", "method": {"name": "HSE06, without phonons or spin–orbit coupling", "program": "dft", "known_error": "We have no test on such magnets, and in our tests on four magnetic dioxides of actinides HSE06 missed the measured gap by 0.3 eV on average."}, "notes": ["The least direct gap is taken within one spin.", "HSE06's band edges were sought on its k-mesh, at points where the ground state's bands lie at or near their edges, and where its own levels pointed to a narrower gap. So a place that symmetry doesn't fix is usually taken from those bands, and is only rough.", "Excitations within a partly filled d shell can absorb light far below this gap.", "Spin–orbit coupling, which is left out, splits a partly filled f shell, and may change this gap markedly.", "An atomic sphere holds only a third to three quarters of a 4d or 5d ion's spin.", "Coordinates of k are in the reciprocal axes of the conventional cell.", "The remaining notes are on the crystal's structure and ground state.", "The ground state's moments on uranium are the spins alone, without the orbital moments that spin–orbit coupling brings. The real moments on uranium, and their order, may be quite different, or they may vanish.", "The gap in r²SCAN+U may be too narrow, but a U on Mo or W can also open a gap in a crystal that is really a metal.", "r²SCAN+U can choose the wrong magnetic order, or give one to a crystal that really has none."], "caution": "Some of these results are doubtful; see the notes after them.", "values": {"band_gap_eV": 2.54, "gap_type": "indirect", "valence_top_at": "near k = (0, 0.25, 1.25)", "conduction_bottom_at": "zone-boundary point k = (0.5, 0, 0.5)", "least_direct_gap_eV": 2.61, "least_direct_gap_at": "near k = (0.59, −0.23, 0.42)", "band_gap_with_spin_orbit_eV": null, "sizes_of_the_largest_moments_within_atomic_spheres_μB": {"Mo": 1.71, "U": 1.0}}, "structure": {"cell": {"a": 5.373, "c": 14.412}, "sites": [["Mg", "3a", 0, 0, 0], ["Mg", "3a", 0, 0, 0.4986], ["U", "3a", 0, 0, 0.2078], ["Mo", "3a", 0, 0, 0.7044], ["O", "9b", 0.0049, 0.7003, 0.1077], ["O", "9b", 0.0111, 0.3046, 0.6079]], "relaxed_in": "r²SCAN+U (U = 1 eV on uranium and 2.7 eV on Mo)", "starting_structure": "a calculated one from the Alexandria database"}, "ground_state": {"method": "r²SCAN+U", "program": "dft", "energy_above_hull_meV_per_atom": 43, "band_gap_eV": 2.4, "band_gap_with_spin_orbit_eV": 2.32, "magnetic_order": "ferromagnetic"}, "notes_on_the_results": {"notes": ["Both edges belong to the majority spin.", "HSE06 can hold up moments and open a false gap in a compound of a 4d or 5d metal that is really a metal, as many ruthenates and molybdates are.", "HSE06 with spin–orbit coupling isn't set up here for magnets. The change that the coupling makes in r²SCAN+U would leave a gap of 2.46 eV, but what it does to this partly filled shell there needn't hold in HSE06."]}, "run_times": {"this_property": ["HSE06 single point with band energies, 2 runs (10 atoms, 4×4×4 k-mesh, bands at 2 k-points, spin-polarised): 62 to 82 s each on 16 vCPUs.", "PBEsol+U single point, 2 runs (10 atoms, 25 k-points, spin-polarised): 5 to 6 s each on 4 vCPUs (Intel Xeon).", "PBEsol+U search for the lowest filling of the orbitals (10 atoms, 25 k-points, spin-polarised, light settings): 8 s on 4 vCPUs (Intel Xeon).", "Together these used 40 vCPU-minutes."]}}